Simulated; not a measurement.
{"step": "Rh(acac)(cod)* → Rh(acac)* + cod*", "covered_by": "acac*, 1 in the cell, or 0.6 a nm²", "abbreviations": {"acac": "acetylacetonate, C5H7O2", "cod": "1,5-cyclooctadiene, C8H12"}, "face": "Rh(111)", "about": "Part of a network of reactions for the thermal atomic layer deposition of Rh on itself. The slab was cut from the crystal at rev-vdW-DF2's lattice (a = 3.811 Å), and is 6.6 Å thick, with its lowest 50% of atoms held. In rev-vdW-DF2's tests of this slab with Cl, CO and an adatom, a finer k-mesh than the energies' moved an energy of adsorption by up to 0.01 eV (0.6%), a wider cell (where the site was the same) by 0.04 eV (2.1%), and more held layers by 0.06 eV (3.0%), where the percentages are of those energies' mean size. The clean slab has no moment in rev-vdW-DF2, but r²SCAN+rVV10 has a magnetic state that is 3 meV an atom lower, which isn't used.", "method": "Plane-wave PAW DFT in our DFT code. rev-vdW-DF2 made the structures and vibrations, from starts that learned potentials proposed, and r²SCAN+rVV10, optB88-vdW and RPBE are single points on those structures. optB88-vdW is close kin to rev-vdW-DF2, so their agreement shows little. RPBE has no dispersion, so it binds large fragments too weakly, to the slab and to each other. A star marks what is adsorbed. Energies are electronic, with no zero-point energy unless they say so. PET-MAD ran with D3 dispersion. The slab is Rh100, with its lowest 50 atoms held, in a cell of 1.57 nm² by 25 Å, with a dipole correction. Its k-mesh is 2×2 shifted for structures and 3×3 for energies, which are extrapolated from a Gaussian smearing of 0.2 eV. Each energy had a search for lower electronic states. rev-vdW-DF2's also tested for a magnet, and the other methods have spin only where it found one. In a bond or a structure the slab's atoms are marked (s) and the layer's (l), and z is from the slab's highest atom under the layer alone. Atoms count as bonded within 1.22 times the sum of their covalent radii plus 0.1 Å, and hollows of different stacking aren't told apart. Wavenumbers are with the slab held still, so by the reduced mass the stretch of a bond to one of its atoms is too low, by up to about half where that atom is much the lighter. The layer is held still too, so the stretch of a heavy atom's bond to one of its light atoms can be several times too low. The layer's copies are spectators, and whatever the equation names is added to them. Every structure has that same count, which stay whole on the slab but are arranged anew, and its energy is taken against the layer alone, as its own search arranged it, which needn't be the lowest way. What is added can squeeze the spectators into the rest of a small cell, which can cost more than on a wide face at this coverage. Only a metal atom that is added, bare or in a complex, may bond to spectators, and not if one of its ligands is their like. Any other bond to one counts as another species, and so as another step. Whether such a layer would form, or last at a process's temperature, isn't tested here. Each reactant and product is at its lowest found, in a cell of its own with the whole layer. But Rh(acac)(cod)* was sought by landing the free molecule, so a lower form may lie behind a barrier. A path may pass through such a form, and the values still count from the given one.", "the_layer_alone_in_rev-vdW-DF2": {"copies_by_their_bonds": {"C to 1 Rh (×3); O to 1 Rh; O to 2 Rh": 1}}, "search": "The learned potential PET-MAD began 32 scans, and refined the lowest. DFT tried 2 of its lowest paths, and a lower one may exist. Moves between sites, of the spectators too, are taken to be faster than the step.", "known_errors": ["Against 15 barriers of small molecules on Ru, Rh, Ir and NiAl, derived from measurements (three are those of functionals that match molecular beams, one of them RPBE), the mean absolute error was 0.41 eV (46% of the mean size) in rev-vdW-DF2, 0.50 (55%) in r²SCAN+rVV10, 0.35 (39%) in optB88-vdW and 0.16 (18%) in RPBE. On average rev-vdW-DF2 put the 7 from the gas 0.56 eV (77%) too low, the 5 splittings on the surface 0.29 eV (31%) too low and the 3 recombinations 0.28 eV (22%) too high. In rev-vdW-DF2, 29 differences between them of over 0.2 eV (0.87 on average) were 58% off, and 86% had the right sign. So rev-vdW-DF2 missed our pass mark (0.2 eV and 25%, with differences under 50% off and 85% right in sign). RPBE met it. Trends between faces are barely tested. No measured case had a halogen, a precursor or a large ligand, or was on Mo or a silicide.", "In all 26 whole reactions that were checked against tabulated enthalpies (of metal halides, carbonyls and RuO₄), all four methods put the way from the gaseous precursor to the film too far uphill, by a mean 1.6 to 1.9 eV a molecule (47% to 57% of the mean size). Their spread doesn't show this error, and how it's shared among the steps is unknown.", "That check is of clean faces. Among spectators only two values were checked, water's binding among O on Ru and CO's barrier to burning among O on Rh (with 0.44 of a layer, against the measured 0.5), and the mean absolute error was 0.18 eV (20% of the mean size) in rev-vdW-DF2, 0.33 (37%) in r²SCAN+rVV10, 0.18 (21%) in optB88-vdW and 0.27 (30%) in RPBE. These are too few for a pass.", "A lower arrangement may exist. A fragment that is no step's reactant has seldom had such a start.", "Of 161 random states and tops on covered faces, a search twice as long from another seed found one lower by over 0.1 eV for 29 (18%), by 1.12 eV at most, and only a higher one for 25. It found one for 1 of the 2 that had none.", "In 14 random cases with no spin in the narrower cells, VASP's r²SCAN+rVV10 gave the saddles' heights over their two ends within 0.008 eV of this program's on average (1.0% of their mean size), and 0.04 eV at worst."], "outcome": "The top is a saddle that was converged on DFT's forces, with a negative curvature along its mode. DFT relaxations from its two sides gave the structures before and after it. Those could stop at 0.05 eV/Å, so either may be a shelf and no true minimum. It's the highest point of a path of several stages, not all of which DFT followed.", "top_above_the_reactants_eV": {"covered": {"rev-vdW-DF2": 1.85, "r²SCAN+rVV10": 1.97, "optB88-vdW": 1.73, "RPBE": 1.8, "range": "0.24 eV, 13% of their mean size (0.24 eV without RPBE)"}}, "top_above_the_free_molecule_eV": {"covered": {"rev-vdW-DF2": -0.8, "r²SCAN+rVV10": -1.37, "optB88-vdW": -1.03, "RPBE": 2.48, "range": "3.85 eV, 271% of their mean size (0.57 eV without RPBE)", "signs": "differ, but only by RPBE's"}}, "entrance": "PET-MAD pressed the molecule through the layer onto the slab and lifted it off in several ways, and DFT relaxed only the highest point of the lowest one or two, with the height of its centre held and springs that keep its bonds from stretching far, which can raise it. A point whose layer then moved by over 0.8 Å is passed over, so the easiest way in may be lower. It lay 5.6 Å from the slab, and at -0.19 eV against the free molecule in rev-vdW-DF2. So no clear barrier over the gas was seen, but the potential may hide one further in.", "rates": {"about": "By transition-state theory, at kT/h over the highest in free energy of the top and the two sides, with no tunnelling, diffusion or count of equivalent paths. Where two fragments meet, a constant is per site, and is to be multiplied by both coverages. The adsorbate's atoms vibrate harmonically on a rigid slab, with imaginary modes and those under 50 cm⁻¹ raised to that, which understates the entropy of what is loosely bound. They leave out the layer's own vibrations and the entropy of its arrangements. The products apart have no energy here, so no rise to them is counted.", "°C": [200, 300, 400], "forward": {"rev-vdW-DF2_zero_point_change_to_the_top_eV": -0.09, "rev-vdW-DF2_prefactor_over_the_top_at_300_°C_per_s": "2.8e+14", "log10_rate_constant_per_s": {"rev-vdW-DF2": [-4.4, -1.0, 1.4], "r²SCAN+rVV10": [-5.7, -2.1, 0.5], "optB88-vdW": [-3.1, 0.1, 2.3], "RPBE": [-3.8, -0.5, 1.8], "range": [2.6, 2.2, 1.8], "range_without_RPBE": [2.6, 2.2, 1.8]}}, "from_the_gas": {"about": "Of an ideal gas that is trapped at every collision, and then either leaves or takes this step, on 15 sites a nm². It assumes a free way to where the path begins, which may be a ready hole in the layer, so the real chance may be orders of magnitude lower.", "collisions_per_site_and_s_at_10_Pa": [4600.0, 4200.0, 3800.0], "log10_chance_per_collision_if_the_way_in_is_free": {"rev-vdW-DF2": [0.0, 0.0, 0.0], "r²SCAN+rVV10": [0.0, 0.0, 0.0], "optB88-vdW": [0.0, 0.0, 0.0], "RPBE": [-31.0, -26.5, -23.3], "range": [31.0, 26.5, 23.3], "range_without_RPBE": [0.0, 0.0, 0.0]}}}, "in_rev-vdW-DF2": {"apart": {"Rh(acac)(cod)*": "Rh to 2 Rh; C to 1 Rh (×3); O to 1 Rh (×2)"}, "along_the_path": {"before": {"eV_against_the_top_on_the_structures_mesh": -0.87, "parting_Rh1–C28_Å": 2.18, "bonded": "Rh to 3 Rh; C to 1 Rh (×3); O to 1 Rh"}, "top": {"eV_against_the_top_on_the_structures_mesh": 0.0, "parting_Rh1–C28_Å": 3.22, "bonded": "Rh to 3 Rh; C to 1 Rh (×3); H to 1 Rh (×2)"}, "after": {"eV_against_the_top_on_the_structures_mesh": -0.46, "parting_Rh1–C28_Å": 3.33, "bonded": "Rh to 4 Rh; C to 1 Rh (×5); H to 1 Rh"}}, "at_the_top": {"bonds_to_the_slab_Å": {"Rh1–Rh(s)": [2.38, 2.54, 2.81], "C8–Rh(s)": [2.25], "C16–Rh(s)": [2.21], "H17–Rh(s)": [1.96], "C18–Rh(s)": [2.18], "H19–Rh(s)": [1.93]}, "own_bonds_Å": {"C2–C6": 1.51, "Rh1–O7": 2.14, "C6–O7": 1.26, "C6–C8": 1.47, "C8–C10": 1.45, "C10–C11": 1.51, "Rh1–O15": 2.12, "C10–O15": 1.27, "C16–C18": 1.43, "C18–H19": 1.14, "C18–C20": 1.52, "C20–C23": 1.54, "C23–C26": 1.5, "C26–C28": 1.34, "C28–C30": 1.5, "C16–C33": 1.51, "C30–C33": 1.53}, "bader_charge_e": -0.07, "bader_charges_e": {"Rh1": 0.42, "C2": -0.0, "C6": 0.82, "O7": -1.08, "C8": -0.12, "C10": 0.79, "C11": 0.0, "O15": -1.08, "C16": -0.1, "C18": -0.11, "C20": 0.06, "C23": 0.03, "C26": -0.06, "C28": -0.05, "C30": 0.05, "C33": 0.04}, "work_function_eV": {"the_layer_alone": 4.95, "with_it": 4.04}, "wavenumbers_cm-1": "32i 29 51 65 73 84 86 100 118 134 144 152 159 167 172 183 202 213 215 233 254 263 275 298 307 362 382 420 457 492 498 543 594 610 647 655 706 724 787 804 809 839 871 888 910 936 959 972 976 979 988 991 997 999 1025 1065 1134 1144 1160 1171 1189 1195 1211 1228 1253 1256 1281 1316 1317 1325 1333 1346 1349 1365 1381 1391 1395 1399 1400 1414 1418 1422 1451 1452 1501 1641 2435 2498 2658 2837 2886 2897 2909 2919 2920 2934 2947 2981 2985 2991 3000 3019 3035 3039 3043", "to_the_nearest_spectators_Å": ["H27–H(l) 1.96"]}}, "notes": ["The clean face's top is no saddle.", "In RPBE the reactant lies above the free molecule at this structure, so barriers and rates from that state mean little there."], "run_times": ["a search for a fragment's layers with the learned potential PET-MAD (226 atoms): 5,466 s on 16 vCPUs (AMD EPYC).", "anneals by molecular dynamics, and relaxations with a learned potential, and not DFT (114 atoms): 126 s on one shared H100.", "relaxations with a learned potential, and not DFT (114 atoms): 2 s on one shared H100.", "rev-vdW-DF2 relaxation of a slab in our DFT code, 5 runs (114 atoms): 169 to 388 s each on 16 vCPUs (AMD EPYC).", "rev-vdW-DF2 single point on a slab in our DFT code, with a search for lower electronic states, 4 runs (114 to 149 atoms): 141 to 1,405 s each on 16 vCPUs (AMD EPYC, Intel Xeon).", "a search for a fragment's poses with the learned potential PET-MAD (135 atoms): 2,110 s on 16 vCPUs (AMD EPYC).", "a search for a step's saddles with the learned potential PET-MAD, 2 runs (135 to 149 atoms): 3,619 to 7,950 s each on 16 vCPUs (AMD EPYC).", "a search for a fragment's poses among spectators with the learned potential PET-MAD (149 atoms): 2,274 s on 16 vCPUs (Intel Xeon).", "rev-vdW-DF2 search for a saddle and its ends in our DFT code, with the learned potential PET-MAD choosing the steps (149 atoms): 12,905 s on 16 vCPUs (AMD EPYC).", "r²SCAN+rVV10 single point on a slab in our DFT code, with a search for lower electronic states, 2 runs (114 to 149 atoms): 623 to 1,212 s each on 16 vCPUs (Intel Xeon).", "optB88-vdW single point on a slab in our DFT code, with a search for lower electronic states, 2 runs (114 to 149 atoms): 122 to 268 s each on 16 vCPUs (AMD EPYC, Intel Xeon).", "RPBE single point on a slab in our DFT code, with a search for lower electronic states, 2 runs (114 to 149 atoms): 82 to 113 s each on 16 vCPUs (AMD EPYC).", "rev-vdW-DF2 force constants of an adsorbate by finite differences in our DFT code, 6 runs (149 atoms): 1,636 to 6,783 s each on 16 vCPUs (AMD EPYC, Intel Xeon)."]}